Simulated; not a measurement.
{"material": "amorphous Zr₄₇Al₃₁Hf₁₁Y₁₁ oxynitride with 45% N", "nominal_atomic_percent": {"Al": 12.6, "Hf": 4.47, "N": 26.72, "O": 32.65, "Y": 4.47, "Zr": 19.1}, "how_its_cells_were_made": "The learned potential PET-MAD-S 1.6 cooled 6 melts of about 100 atoms (starting temperature 3600 to 4300 K) at 79 to 95 K/ps, with its pressure corrected to DFT's, to 45% of their starting temperature, and then to 300 K in a few ps. VASP, in r²SCAN+rVV10 without spin, then relaxed each glass's atoms and volume at 0 K. Springs kept the hot anions from pairing. So fast a quench leaves more disorder than a real glass has, and the composition may really crystallise or unmix.", "cell": "Number 4 of 6. One cell's values scatter about the glass's.", "atoms_in_the_cell": {"Al": 13, "Hf": 4, "N": 26, "O": 32, "Y": 5, "Zr": 18}, "structure": {"method": "A learned potential's quench, last relaxed in r²SCAN+rVV10 by our DFT code.", "cubic_cell_side_angstrom": 10.736, "positions_angstrom": {"Al": [[0.43, 1.18, 1.47], [7.23, 7.83, 3.69], [9.01, 1.97, 6.9], [8.39, 9.79, 6.95], [10.34, 0.15, 9.08], [10.14, 3.62, 4.64], [9.57, 7.86, 4.63], [2.44, 5.86, 0.46], [0.02, 6.69, 2.45], [2.99, 6.85, 7.97], [1.19, 2.2, 7.34], [1.3, 3.72, 2.07], [1.93, 8.25, 4.37]], "Hf": [[5.16, 3.04, 4.25], [6.38, 5.32, 9.61], [0.18, 5.13, 7.72], [8.35, 1.57, 3.07]], "N": [[10.31, 1.77, 8.16], [2.97, 4.24, 1.21], [4.1, 0.24, 4.7], [4.1, 5.77, 6.93], [5.13, 3.74, 9.12], [1.96, 0.33, 0.76], [0.48, 7.13, 4.17], [9.7, 9.41, 5.68], [9.27, 9.5, 8.52], [3.41, 7.21, 1.35], [6.81, 8.81, 7.26], [3.77, 8.51, 7.35], [7.58, 2.54, 1.45], [0.27, 7.97, 1.04], [10.14, 0.42, 2.84], [5.0, 0.34, 7.49], [5.82, 7.28, 9.53], [6.21, 4.71, 3.76], [1.68, 3.94, 6.96], [5.71, 4.99, 0.95], [2.23, 9.55, 3.1], [5.23, 2.99, 6.29], [3.57, 7.28, 4.51], [6.14, 8.95, 4.72], [5.92, 7.45, 2.49], [4.68, 10.06, 1.71]], "O": [[0.85, 5.51, 1.3], [6.48, 9.71, 10.38], [7.38, 5.92, 7.83], [4.79, 2.12, 2.25], [10.03, 0.52, 0.05], [9.79, 4.6, 6.1], [8.81, 8.34, 3.09], [9.95, 6.84, 8.57], [6.74, 1.53, 4.3], [8.67, 3.62, 3.71], [0.0, 2.88, 1.12], [8.17, 4.82, 10.52], [8.08, 6.84, 4.98], [4.63, 1.38, 10.29], [8.43, 7.59, 10.71], [2.37, 6.24, 9.49], [1.73, 2.02, 2.73], [7.76, 0.7, 6.76], [3.63, 9.26, 10.06], [1.27, 10.22, 8.67], [1.42, 6.68, 7.04], [2.73, 1.73, 8.13], [3.59, 4.3, 3.95], [7.31, 1.49, 9.72], [7.53, 10.65, 2.13], [0.74, 4.24, 3.73], [7.83, 3.15, 7.46], [9.23, 5.83, 1.99], [1.5, 1.19, 5.9], [9.79, 1.91, 5.25], [10.55, 4.48, 9.53], [1.65, 9.37, 5.72]], "Y": [[9.19, 2.73, 10.23], [0.38, 8.59, 7.47], [9.14, 9.4, 1.18], [2.11, 5.41, 5.11], [7.52, 4.83, 5.9]], "Zr": [[4.56, 3.34, 0.5], [7.6, 4.52, 2.04], [2.91, 0.38, 9.76], [0.22, 0.08, 4.67], [6.04, 0.07, 5.56], [7.98, 7.76, 8.76], [4.52, 8.89, 3.44], [2.09, 8.88, 1.1], [3.23, 0.7, 2.59], [5.06, 7.45, 6.19], [5.33, 9.35, 8.6], [4.58, 5.71, 2.67], [6.19, 2.05, 8.19], [9.9, 6.11, 10.7], [6.28, 0.68, 0.8], [3.1, 0.0, 6.48], [3.81, 3.84, 7.46], [5.25, 8.14, 0.63]]}}, "density": {"method": "The volume that VASP's r²SCAN+rVV10 gave after the learned potential's quench.", "known_error": "It was 4% from the measured density (root mean square) in 45 oxide glasses and dense films.", "g_per_cm3": 5.4}, "thermal_conductivity": {"method": "Calculated by the harmonic theory of Allen and Feldman, in r²SCAN+rVV10 without spin, by our plane-wave PAW DFT code. That relaxed the cell's atoms again at its volume, to 0.003 eV/Å, and found its force constants by perturbation theory, at 500 eV and Γ. They were interpolated to 4×4×4 wavevectors, with the long-ranged forces of the Born charges. A mode's diffusivity sums its couplings to the others by the heat flux, and we gave that sum's delta function a Gaussian's standard deviation of 1.3 meV, which is four spacings of the lower half of the modes. The modes have Bose–Einstein statistics, and the structure is frozen at every temperature. Anharmonicity, the long free paths of sound waves, any electrons' heat and a film's interfaces are left out.", "known_error": "It usually reads low, and it failed its check on films. For about 55 bulk oxide glasses at room temperature, it gave a median 0.8 of the measured value, and 0.65 to 1.1 for eight in ten. About a quarter of those were measured as diffusivities, which we multiplied by our own heat capacities. For 19 oxide and nitride films the median was 0.8 too, but that range was 0.5 to 1.6, and it predicted the changes between one laboratory's films no better than assuming none. In–Zn and In–Ga–Zn oxides read 0.45 to 0.75, and no oxide of Hf or Zr could be checked. Other temperatures are nearly unchecked, and the cold values can be much lower still, as Si₃N₄'s was at 100 K.", "at_300_k_w_per_m_k": 0.929, "along_x_y_and_z_at_300_k_w_per_m_k": [0.898, 0.953, 0.937], "by_temperature_w_per_m_k": {"100 K": 0.435, "150 K": 0.618, "200 K": 0.756, "250 K": 0.856, "300 K": 0.929, "400 K": 1.02, "500 K": 1.07, "600 K": 1.11}}, "dielectric_response": {"method": "Perturbation theory in r²SCAN+rVV10 by our DFT code, on a shifted 2×2×2 mesh, with the ions' part from the harmonic modes at Γ. One soft mode can dominate that part in a cell.", "known_error": "These weren't themselves checked against measurements. In 356 oxide cells both constants were a median 2% above those of a method in VASP, whose static constant erred by about 25% against measured oxides. That one was 1.6 to 1.8 times too high for five of nine films with much La or Zr, and only 0.4 to 0.6 of the four highest measured constants, those of Nb₂O₅, SrTa₂O₆, LaLuO₃ and a bismuth borate.", "electronic_dielectric_constant": 5.35, "static_dielectric_constant": 21.4, "mean_born_charges_e": {"Al": 2.84, "Hf": 4.68, "N": -3.05, "O": -2.53, "Y": 3.95, "Zr": 4.71}}, "run_times": ["r²SCAN+rVV10 relaxation, perturbation theory with a field and Allen–Feldman sums in our DFT code (98 atoms): 561 s on 16 vCPUs (AMD EPYC)."]}